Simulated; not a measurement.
{"formula": "C11H12O5S", "space_group": "P-1", "property": "effective masses", "method": {"name": "r²SCAN+rVV10 without spin–orbit coupling or phonons, as the bare bands' conductivity masses, averaged over each edge's carriers at 300 K", "program": "The DFT code and BoltzTraP2 26.3.1"}, "notes": ["A carrier's mass is the harmonic mean over directions.", "The distance to the next band is the least at one k-point, among the states within 0.1 eV of the edge.", "A density-of-states mass gives the effective density of states at 300 K, and can lie under the conductivity mass where a band isn't parabolic.", "Values are capped at 50 mₑ. A heavier mass is only rough, and the interpolation's noise can make it far too light.", "Coordinates of k are in the reciprocal axes of the conventional cell.", "The remaining notes are on the crystal's structure and ground state.", "In a crystal of molecules, the gap in r²SCAN+rVV10 was typically 35 to 45% narrower than by G₀W₀ in our tests."], "caution": "Some of these results are doubtful; see the notes after them.", "structure": {"cell": {"a": 5.074, "b": 10.367, "c": 10.84, "alpha": 97.56, "beta": 102.26, "gamma": 101.93}, "sites": [["C", "2i", 0.0345, 0.2025, 0.4239], ["C", "2i", 0.0449, 0.7199, 0.6816], ["C", "2i", 0.1232, 0.5051, 0.8255], ["C", "2i", 0.1292, 0.0518, 0.869], ["C", "2i", 0.1579, 0.4059, 0.8972], ["C", "2i", 0.2078, 0.883, 0.5437], ["C", "2i", 0.2121, 0.6234, 0.6452], ["C", "2i", 0.2545, 0.5199, 0.7256], ["C", "2i", 0.3284, 0.323, 0.8697], ["C", "2i", 0.4255, 0.4356, 0.6993], ["C", "2i", 0.463, 0.3366, 0.7711], ["H", "2i", -0.0083, 0.5705, 0.8467], ["H", "2i", 0.0791, 0.9317, 0.1415], ["H", "2i", 0.0514, 0.3902, 0.9724], ["H", "2i", 0.144, 0.3325, 0.296], ["H", "2i", 0.1641, 0.2697, 0.5108], ["H", "2i", 0.1588, 0.1358, 0.3927], ["H", "2i", 0.154, 0.9699, 0.9208], ["H", "2i", 0.1691, 0.786, 0.7716], ["H", "2i", 0.1825, 0.0336, 0.7771], ["H", "2i", 0.3413, 0.9501, 0.4062], ["H", "2i", 0.4041, 0.7289, 0.2488], ["H", "2i", 0.4736, 0.5527, 0.3787], ["O", "2i", 0.1746, 0.8863, 0.4206], ["O", "2i", 0.2975, 0.2315, 0.0819], ["O", "2i", 0.3124, 0.6306, 0.5526], ["O", "2i", 0.3507, 0.8228, 0.0318], ["O", "2i", 0.4146, 0.9499, 0.6264], ["S", "2i", 0.372, 0.1964, 0.9625]], "relaxed_in": "r²SCAN+rVV10", "starting_structure": "a measured one from the Crystallography Open Database"}, "values": {"electron_mass_mₑ": 2.8, "electron_masses_by_direction_mₑ": {"at 12° from [101]": 1.3, "at 27° from [1−1−1]": 5.3, "at 14° from the normal to the ac plane": 9.8}, "electron_density_of_states_mass_mₑ": 3.3, "effective_density_of_conduction_states_at_300_K_per_cm3": 1.5e+20, "conduction_bottom_at": "zone-boundary point k = (0.5, 0, −0.5)", "distance_to_the_next_conduction_band_eV": 0.16, "hole_mass_mₑ": 37, "hole_masses_by_direction_mₑ": {"at 14° from a": 17, "at 5° from [110]": "over 50", "at 5° from the normal to the ab plane": "over 50"}, "hole_density_of_states_mass_mₑ": 12, "effective_density_of_valence_states_at_300_K_per_cm3": 1.1e+21, "valence_top_at": "zone-boundary point k = (0, 0.5, 0)", "distance_to_the_next_valence_band_eV": 0.07}, "ground_state": {"method": "r²SCAN+rVV10", "program": "dft", "energy_above_hull_meV_per_atom": 195, "magnetic_order": "none"}, "notes_on_the_results": {"notes": ["Holes, whose edge lies at the zone-boundary point k = (0, 0.5, 0): 16.9 mₑ at 14° from a, 56 at 5° from [110] and 280 at 5° from the normal to the ab plane, with a harmonic mean of 37.3. Their density-of-states mass, with all bands and valleys, is 12.1 mₑ. At the edge's own wavevector, the next band lies 0.15 eV lower. Among the states within 0.1 eV of the edge, that vertical distance falls to about 0.07 eV.", "HSE06 puts the valence top at zone-boundary point k = (0.5, 0, −0.5), so the holes' masses may differ from these.", "The remaining notes are on the crystal's structure and ground state.", "Its volume ends 5% smaller than in the measured structure from which it began. The calculation leaves out thermal and zero-point expansion."], "on_the_method": {"known_error": "We have no test on crystals of molecules or on bands as narrow as its holes', whose masses depend strongly on the functional, and whose real carriers often hop as small polarons."}}, "run_times": {"this_property": ["r²SCAN+rVV10 single point with band energies, 5 runs (58 atoms, 20 k-points): from 15 s (bands at 55 k-points) to 61 s (bands at 320 k-points) on 16 vCPUs (Intel Xeon), summing to 3.5 min.", "BoltzTraP2, band interpolation and Boltzmann transport (58 atoms, 6 bands, 585 irreducible k-points): 4 s on 4 vCPUs (AMD EPYC).", "Together these used 55 vCPU-minutes."]}}